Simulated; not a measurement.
{"formula": "Al2O3", "space_group": "C2/m", "property": "phonon spectrum", "method": {"name": "harmonic phonons by finite displacements in r²SCAN", "program": "The DFT code for the forces and phonopy 4.13 for the interpolation, with our own scripts for the force constants and sums", "known_error": "In our tests of r²SCAN on insulators without moments, the highest optical frequency at Γ, without any longitudinal shift, was typically 1.3% from the measured one (91 crystals) and the entropy at 298 K 1.2% (62), with nine in ten within about 6 and 4%, but one soft polar mode was 30% too low."}, "notes": ["The force constants are from frozen waves at 14 distinct wavevectors, on a superlattice that is at least 11 Å across.", "The LO–TO splitting is from Born charges and ε∞ found by perturbation theory with r²SCAN.", "The optical frequencies at Γ are without the shift of the longitudinal modes.", "The sums over the modes are given whether or not the crystal survives to each temperature, and leave out anharmonicity and thermal expansion.", "An instability between the calculated wavevectors could be missed, as could a weak one to a uniform strain.", "The Debye temperature is that of a Debye spectrum with the same mean frequency, and can lie far from the usual one, which rests on the sound waves.", "The dispersion's lines are in the reciprocal axes of the conventional cell, and run from Γ up to the wave that doubles the primitive cell. A point with * is interpolated, which is least sure for the lowest branches, and can make a real mode imaginary. At ζ = 0 the longitudinal modes have their shift for that direction.", "Wavevectors q are in the reciprocal axes of the conventional cell.", "The remaining notes are on the crystal's structure and ground state.", "A real form can lie above another if it is made at high pressure or temperature. DFT can also misrank two forms, as r²SCAN puts rutile above anatase, and hcp Co above bcc.", "The gap in r²SCAN is typically 20 to 30% too narrow, by our tests."], "values": {"has_imaginary_modes": false, "highest_frequency_cm-1": 960, "optical_frequencies_at_gamma_cm-1": [198, 208, 243, 252, 276, 298, 317, 350, 360, 405, 449, 450, 460, 513, 514, 531, 564, 583, 624, 666, 742, 756, 761, 779, 785, 827, 843], "highest_longitudinal_frequency_at_gamma_cm-1": 960, "frequencies_at_zone_boundary_cm-1": {"q = (1, 0, 1/2)": [120, 134, 191, 198, 234, 236, 239, 293, 308, 358, 376, 402, 414, 426, 459, 460, 492, 519, 523, 532, 570, 574, 715, 742, 781, 783, 783, 837, 869, 927], "q = (0, 0, 1/2)": [131, 136, 149, 200, 228, 238, 276, 290, 291, 340, 361, 401, 409, 415, 469, 472, 520, 521, 527, 543, 565, 582, 740, 742, 774, 781, 783, 812, 832, 958], "q = (1, 0, 0)": [146, 148, 178, 187, 198, 214, 248, 280, 308, 328, 331, 346, 399, 409, 423, 482, 512, 533, 560, 586, 605, 634, 710, 757, 764, 779, 785, 799, 853, 924], "q = (1/2, 1/2, 0)": [231, 265, 277, 277, 289, 311, 329, 343, 357, 361, 402, 403, 444, 456, 499, 502, 530, 558, 558, 602, 639, 644, 714, 715, 746, 764, 779, 787, 789, 821], "q = (1/2, 1/2, 1/2)": [232, 264, 277, 285, 323, 331, 348, 353, 355, 376, 383, 412, 443, 455, 470, 478, 555, 555, 575, 586, 638, 638, 688, 693, 750, 750, 784, 789, 827, 827]}, "dispersion_cm-1": {"(ζ, 0, 0)": {"ζ = 0": [0, 0, 0, 198, 208, 243, 252, 276, 298, 318, 350, 388, 405, 449, 452, 460, 513, 531, 564, 565, 624, 637, 703, 742, 761, 779, 785, 799, 843, 935], "ζ = 1/2": [86, 88, 126, 196, 210, 225, 266, 278, 281, 331, 348, 372, 401, 407, 444, 492, 513, 532, 553, 567, 614, 642, 710, 750, 759, 779, 785, 800, 847, 930], "ζ = 1": [146, 148, 178, 187, 198, 214, 248, 280, 308, 328, 331, 346, 399, 409, 423, 482, 512, 533, 560, 586, 605, 634, 710, 757, 764, 779, 785, 799, 853, 924]}, "(0, ζ, 0)": {"ζ = 0": [0, 0, 0, 198, 208, 243, 252, 277, 298, 317, 360, 384, 405, 449, 450, 460, 514, 531, 564, 583, 624, 648, 666, 742, 756, 761, 779, 827, 843, 954], "ζ = 1/2": [230, 267, 270, 287, 292, 319, 324, 338, 346, 364, 400, 417, 424, 461, 506, 507, 525, 558, 576, 577, 640, 650, 713, 716, 746, 766, 777, 787, 788, 821], "ζ = 1": [146, 148, 178, 187, 198, 214, 248, 280, 308, 328, 331, 346, 399, 409, 423, 482, 512, 533, 560, 586, 605, 634, 710, 757, 764, 779, 785, 799, 853, 924]}, "(0, 0, ζ)": {"ζ = 0": [0, 0, 0, 198, 208, 243, 252, 276, 298, 350, 355, 368, 405, 449, 451, 460, 513, 531, 561, 564, 594, 624, 742, 756, 760, 761, 779, 785, 843, 957], "ζ = 1/4*": [72, 82, 161, 187, 221, 232, 250, 276, 296, 355, 356, 393, 407, 407, 458, 492, 515, 528, 536, 560, 587, 595, 730, 744, 769, 779, 785, 810, 828, 958], "ζ = 1/2": [131, 136, 149, 200, 228, 238, 276, 290, 291, 340, 361, 401, 409, 415, 469, 472, 520, 521, 527, 543, 565, 582, 740, 742, 774, 781, 783, 812, 832, 958]}}, "density_of_states": {"bin_width_cm-1": 50, "percent_of_modes": [0, 0, 1, 3, 7, 8, 9, 8, 9, 8, 8, 7, 4, 3, 8, 7, 6, 2, 1, 0]}, "mean_frequency_cm-1": 499, "mean_frequency_by_element_cm-1": {"Al": 451, "O": 532}, "debye_temperature_of_the_mean_frequency_K": 958, "widest_gap_cm-1": 0, "zero_point_energy_meV_per_atom": 92.9, "vibrational_free_energy_meV_per_atom": {"50 K": 93, "100 K": 93, "200 K": 89, "298 K": 80, "600 K": 23, "1000 K": -105}, "vibrational_entropy_J_per_K_mol_atoms": {"50 K": 0.2, "100 K": 1.3, "200 K": 5.9, "298 K": 11.2, "600 K": 24.6, "1000 K": 36.3}, "isochoric_heat_capacity_J_per_K_mol_atoms": {"50 K": 0.5, "100 K": 3.3, "200 K": 10.7, "298 K": 15.7, "600 K": 21.9, "1000 K": 23.7}, "isochoric_specific_heat_at_298_K_J_per_g_K": 0.772, "mean_on_site_force_constant_N_per_m": {"Al": 386, "O": 307}, "rms_displacement_along_one_axis_at_298_K_Å": {"Al": 0.057, "O": 0.064}, "rms_displacement_along_one_axis_at_0_K_Å": {"Al": 0.042, "O": 0.049}, "rms_displacement_by_axis_at_298_K_Å": {"Al": {"a": 0.06, "b": 0.055, "c": 0.058}, "O": {"a": 0.065, "b": 0.062, "c": 0.064}}}, "measured": ["Measured on Al2O3 (phase not stated): Debye temperature 920 K.", "Measured on Al2O3 (hexagonal, R-3c): Debye temperature 1030 K.", "Measured on Al2O3 (phase not stated): heat capacity 79 J/(mol K) (ceramic, 298 K, 99.9% pure).", "Measured on Al2O3 (corundum, R-3c): heat capacity 15.9 J/(K·mol of atoms) (298 K).", "Measured on Al2O3 (sapphire, R-3c): heat capacity 77.9 J/(mol K) (298 K).", "Measured on Al2O3 (corundum, R-3c): highest zone-centre phonon 751 cm⁻¹ (ceramic, Raman backscattering).", "Measured on Al2O3 (phase not stated): standard entropy 50.92 J/(mol K), or 10.18 J/(K·mol of atoms) (298.15 K).", "Measured on Al2O3 (hexagonal, R-3c): standard entropy 51 J/(mol K) (298.15 K).", "Measured on Al2O3 (phase not stated): standard entropy 50.9 J/(mol K) (298 K)."], "structure": {"cell": {"a": 11.809, "b": 2.91, "c": 5.62, "beta": 104.05}, "sites": [["Al", "4i", 0.0904, 0, 0.2957], ["Al", "4i", 0.342, 0, 0.1828], ["O", "4i", 0.1606, 0, 0.6089], ["O", "4i", 0.1735, 0, 0.067], ["O", "4i", 0.4952, 0, 0.7573]], "relaxed_in": "r²SCAN", "starting_structure": "a measured one from the Crystallography Open Database"}, "ground_state": {"method": "r²SCAN", "program": "dft", "energy_above_hull_meV_per_atom": 21, "magnetic_order": "none"}, "notes_on_the_results": {"notes": ["The zone's boundary is listed only where a wave doubles the cell. The softest mode there has 61% of its kinetic energy on Al and 39% on O, and moves the atoms mostly along b.", "The spectrum has no gap wider than 6 cm⁻¹.", "The remaining notes are on the crystal's structure and ground state.", "The crystal lies 21 meV per atom above another structure of this formula, a measured one (COD 2300448) in space group R-3c."]}, "run_times": {"this_property": ["r²SCAN single point, 83 runs: from 9 s (10 atoms, 128 k-points) to 37 s (20 atoms, 64 k-points) on 4 vCPUs, summing to 22 min.", "r²SCAN single point, 96 runs (40 atoms, 32 k-points): 7 to 18 s each on 16 vCPUs (AMD EPYC), summing to 17 min.", "r²SCAN DFPT permittivity and Born charges with their ground state (10 atoms, 96 k-points, further k-points of its own for the field's response): 11 s on 4 vCPUs (Intel Xeon 6975P-C).", "phonopy, phonon spectrum and thermal properties from given force constants (10 atoms): 6 s on 4 vCPUs (AMD EPYC).", "phonopy, phonon density of states from given force constants (10 atoms): 4 s on 4 vCPUs (AMD EPYC).", "phonopy, phonon dispersion from given force constants (10 atoms): 2 s on 4 vCPUs (AMD EPYC).", "Together these used 6.0 vCPU-hours."]}}